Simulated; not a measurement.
{"property": "hyperfine couplings of a paramagnetic defect, as ESR and ENDOR would see them", "host": "germanium", "formula": "Ge", "defect": "Sb on a site of Ge next to a vacancy of Ge", "symbol": "Sb_Ge–v_Ge", "charge": -2, "spin_S": "1/2", "method": "Every coupling is calculated by DFT, and not measured, in the plane-wave PAW program VASP 6.6.1 (a patched build), with the tensors as in Szász, Hornos, Marsman and Gali (Phys. Rev. B 88, 075202). Each is under its method's name: the screened hybrid HSE06; DD-PBE0, an unscreened hybrid with a share of 1/ε∞ = 0.065 of exact exchange (with ε∞ from HSE06 in our DFT code); the meta-GGA r²SCAN; or the GGA PBEsol. With less exact exchange a trapped carrier tends to spread further. The cell has 216 sites, on the measured lattice (at 298 K, doi:10.1107/S0021889875010965), with one mean-value k-point, a cutoff of 400 eV and the PAW files Ge_GW and Sb_d_GW. The starting structure and the spin came from an earlier search over sites, shapes and spins, in r²SCAN and HSE06 in our DFT code. HSE06 relaxed it at that spin, aiming at forces under 0.05 eV/Å. Each method was then made self-consistent at that one structure and spin, from HSE06's orbitals. To show the one k-point's error, which is probably smaller in the hybrids, PBEsol was also run on a 2×2×2 Monkhorst–Pack mesh. It leaves out the frozen core's polarisation at Ge and Sb. No quadrupole coupling is given for Ge, as the field gradient there depends too much on the PAW file or on spin–orbit coupling. The calculation is scalar-relativistic, with no spin–orbit coupling, and so has no g shift and no orbital term. It has no vibrations either. Nuclear spins, moments and abundances are from EasySpin's table, after Stone (IAEA INDC(NDS)-0658 and 0650).", "lab_check": "For nuclei other than transition-metal guests' own, the method passed its check against 73 measured couplings of 45 centres: HSE06's median error in a coupling's size was 7%, with 65 within 30%. DD-PBE0's was 7%, r²SCAN's 10% and PBEsol's 19%. HSE06's median error in 16 measured quadrupole couplings' sizes was 8%, and 58 of 71 centres had the point group of their source's model. Signs weren't checked, and many of the measured values were read from abstracts or from others' tables. Another 8 measured centres have no finished calculation.", "known_error": "In tests in HSE06 on a few centres, the largest coupling of the atom with the most spin changed by up to 7% in a cell twice as large (5 centres, in SiC, AlN, Si₃N₄ and HfO₂), by up to 3% with a higher cutoff and finer grids (9 centres), and by under 1% when relaxed further (10). In the first two of those tests, weaker couplings changed by up to 11% and 6%. All of those were at the Γ point. For five more centres in smaller cells of InGaZnO₄, In₂O₃ and ZnO, three of them at a mean-value point, the higher cutoff and finer grids changed none by over 4%. In narrower gaps the spin reaches further, and the errors are larger: for Se⁺ in Si, in PBEsol, 512 sites on a mesh changed the nearest Si's coupling by about 20%, and a weaker one by over a factor of two. Each PAW file was tested on a few small radicals or free ions, against all-electron X2C in PySCF in the same functional, with the coupling's operator by our own code. Each isotope below has VASP's error in a for the worst test with s-like spin, and for the worst with pure p or d spin, whose a comes from polarisation alone, where there was such a test. Those errors are percentages of the all-electron HSE06 value, and a positive one lies on the side away from zero. With p or d spin, much of r²SCAN's and PBEsol's difference from HSE06 in a is this error in the core's treatment, so b and the atoms' spins compare the functionals more fairly. The field gradients weren't tested in that way. Quadrupole couplings of B, Zn, Ga, Ge and In may be somewhat off. Searching 61 defects again, with three times the random moves, found a lower state at 7 of their 183 stable charges (4%).", "definitions": "Couplings are for H = S·A·I, with the state's whole spin S, and include the sign of the isotope's magnetic moment. The isotropic part a is the contact term. The axial part b is half of the dipolar principal value of largest size, so an axial tensor has a + 2b along its axis and a − b across it. At g = 2, 28.0 MHz splits a line by 1 mT. Vzz is the electric field gradient's principal value of largest size, and η is |Vxx − Vyy|/|Vzz|. In the methods other than HSE06, b and Vzz are from the principal values whose axes lie nearest to HSE06's. An atom's spin is the net spin, in electrons, of all the space that is nearer to it than to any other atom, so a vacancy's is shared among its neighbours. The parts by angular momentum are those within its PAW sphere, which misses much of a diffuse orbital and can take in some of a neighbour's. Places are in Å from the defect's middle. They and the axes are in the Cartesian frame of the primitive cell below. A small v is a vacancy.", "notes": ["In HSE06 18% of the net spin lies on the half of the cell's atoms that are furthest from the defect and from its main spins, so its couplings probably depend on the cell's size.", "In PBEsol on the mesh the electrons didn't converge, or VASP stopped with an error, so no values are given there."], "structure_in_HSE06": {"in_words": "One Sb lies 0.42 Å from a 4-fold site of Ge, with 6 Ge at 2.64 to 3.38 Å. A 4-fold site of Ge is empty, 2.03 Å from the Sb.", "atoms_as_element_x_y_z_spin": ["Sb 0.58 -0.59 -0.58 0.01", "Ge -1.73 -0.53 1.73 0.01", "Ge -1.75 1.84 -0.54 0.16", "Ge 0.54 1.84 1.76 0.16", "Ge 2.27 -2.26 0.59 0.01", "Ge -0.59 -2.26 -2.27 0.01", "Ge 2.25 0.59 -2.26 0.00"]}, "spin_on_all_atoms_by_element": {"HSE06": {"Ge": 0.99, "Sb": 0.01}, "DD-PBE0": {"Ge": 0.99, "Sb": 0.01}, "r²SCAN": {"Ge": 1.0, "Sb": 0.0}, "PBEsol": {"Ge": 0.99, "Sb": 0.01}}, "isotopes": {"¹²¹Sb": {"I": "5/2", "γ/2π_MHz/T": 10.255, "Q_barn": -0.543, "natural_abundance_percent": 57.21, "tests_on_radicals": {"with s-like spin": {"all_electron_a_in_HSE06_MHz": 2781, "VASP's_error_percent": {"HSE06": 3, "r²SCAN": -2, "PBEsol": 7}}, "with pure p spin": {"all_electron_a_in_HSE06_MHz": -213, "VASP's_error_percent": {"HSE06": 0, "r²SCAN": 128, "PBEsol": -37}}, "VASP's_error_in_b_in_HSE06_percent": 0}}, "⁷³Ge": {"I": "9/2", "γ/2π_MHz/T": -1.49, "Q_barn": -0.19, "natural_abundance_percent": 7.73, "tests_on_radicals": {"with s-like spin": {"all_electron_a_in_HSE06_MHz": -209, "VASP's_error_percent": {"HSE06": 1, "r²SCAN": -2, "PBEsol": 1}}, "with pure p spin": {"all_electron_a_in_HSE06_MHz": -60.2, "VASP's_error_percent": {"HSE06": -3, "r²SCAN": -14, "PBEsol": 0}}, "VASP's_error_in_b_in_HSE06_percent": 1}}}, "about_the_shells": "No symmetry was imposed on the runs. The approximate point group has those of the crystal's operations that keep the nearby atoms within 0.07 Å (0.2 Å in a flexible network, if its bonds match), and the main spins and their couplings within 15%, in HSE06 or on a mesh if one was run. Spins and tensors are averaged over it, since the supercell and its k-point often have less symmetry than the defect. Where they split like nuclei by more than that, the group found is too low. A shell is the nuclei of one element that lie about as far from the defect's middle and whose principal values match within about 5% of the largest, by symmetry or by chance. Its values are their mean, and its place, neighbours and axis are those of one of them. Only the defect's own atoms, those with the most spin and the most strongly coupled are given, and none that lies nearly as close to the defect's image in the next cell. The values are for one frozen structure, whose spin can be gathered on fewer atoms than ESR finds. A real centre that hops or tunnels between like distortions shows their average, and one on another of the host's sites may differ.", "approximate_point_group": "Cs", "shells": [{"nucleus": "¹²¹Sb", "count": 1, "role": "the defect's own", "place_Å": "0.58 -0.59 -0.58", "from_the_nearest_atom_with_the_most_spin_Å": 3.37, "neighbours": "3 Ge at 2.64 to 2.65 Å", "spin_on_each_atom": {"HSE06": 0.006, "DD-PBE0": 0.007, "r²SCAN": 0.004, "PBEsol": 0.008}, "spin_in_its_sphere_in_HSE06": {"s": -0.001, "p": -0.003, "d": 0.004}, "isotropic_a_MHz": {"HSE06": -35.5, "DD-PBE0": -23.3, "r²SCAN": 10.2, "PBEsol": -21.3}, "axial_b_MHz": {"HSE06": 0.95, "DD-PBE0": -0.31, "r²SCAN": 1.77, "PBEsol": -1.21}, "principal_values_in_HSE06_MHz": [-37.2, -35.7, -33.6], "quadrupole_coupling_eQVzz/h_MHz": {"HSE06": 171, "DD-PBE0": 152, "r²SCAN": 162, "PBEsol": 140}, "η_in_HSE06": 0.22}, {"nucleus": "⁷³Ge", "count": 2, "role": "the one with the most spin in HSE06", "place_Å": "0.54 1.84 1.76", "neighbours": "3 Ge at 2.48 to 2.53 Å", "spin_on_each_atom": {"HSE06": 0.159, "DD-PBE0": 0.125, "r²SCAN": 0.142, "PBEsol": 0.106}, "spin_in_its_sphere_in_HSE06": {"s": 0.042, "p": 0.062}, "isotropic_a_MHz": {"HSE06": -153, "DD-PBE0": -119, "r²SCAN": -134, "PBEsol": -103}, "axial_b_MHz": {"HSE06": -6.67, "DD-PBE0": -5.05, "r²SCAN": -6.11, "PBEsol": -4.12}, "principal_values_in_HSE06_MHz": [-166, -147, -146], "axis_of_b_in_HSE06": "0.56 0.56 0.60"}, {"nucleus": "⁷³Ge", "count": 2, "place_Å": "-3.31 0.64 -2.13", "from_the_nearest_atom_with_the_most_spin_Å": 2.53, "neighbours": "4 Ge at 2.46 to 2.53 Å", "spin_on_each_atom": {"HSE06": 0.064, "DD-PBE0": 0.054, "r²SCAN": 0.059, "PBEsol": 0.048}, "spin_in_its_sphere_in_HSE06": {"s": 0.007, "p": 0.03, "d": 0.002}, "isotropic_a_MHz": {"HSE06": -22.2, "DD-PBE0": -17.9, "r²SCAN": -21.7, "PBEsol": -16.4}, "axial_b_MHz": {"HSE06": -3.4, "DD-PBE0": -2.83, "r²SCAN": -3.18, "PBEsol": -2.47}, "principal_values_in_HSE06_MHz": [-29.0, -19.2, -18.5], "axis_of_b_in_HSE06": "0.62 0.48 0.63"}, {"nucleus": "⁷³Ge", "count": 2, "place_Å": "3.61 1.99 4.77", "from_the_nearest_atom_with_the_most_spin_Å": 4.3, "neighbours": "4 Ge at 2.45 to 2.49 Å", "spin_on_each_atom": {"HSE06": 0.035, "DD-PBE0": 0.031, "r²SCAN": 0.033, "PBEsol": 0.028}, "spin_in_its_sphere_in_HSE06": {"s": 0.003, "p": 0.019, "d": 0.001}, "isotropic_a_MHz": {"HSE06": -7.91, "DD-PBE0": -6.12, "r²SCAN": -8.26, "PBEsol": -5.66}, "axial_b_MHz": {"HSE06": -2.12, "DD-PBE0": -1.88, "r²SCAN": -2.06, "PBEsol": -1.69}, "principal_values_in_HSE06_MHz": [-12.2, -5.92, -5.66], "axis_of_b_in_HSE06": "0.62 0.46 0.64"}, {"nucleus": "⁷³Ge", "count": 2, "place_Å": "-0.66 -2.15 3.33", "from_the_nearest_atom_with_the_most_spin_Å": 4.46, "neighbours": "4 Ge at 2.46 to 2.52 Å", "spin_on_each_atom": {"HSE06": 0.012, "DD-PBE0": 0.012, "r²SCAN": 0.014, "PBEsol": 0.012}, "spin_in_its_sphere_in_HSE06": {"s": 0.002, "p": 0.007}, "isotropic_a_MHz": {"HSE06": -4.84, "DD-PBE0": -4.17, "r²SCAN": -5.52, "PBEsol": -3.97}, "axial_b_MHz": {"HSE06": -0.8, "DD-PBE0": -0.78, "r²SCAN": -0.84, "PBEsol": -0.73}, "principal_values_in_HSE06_MHz": [-6.45, -4.07, -4.02], "axis_of_b_in_HSE06": "0.68 -0.41 0.61"}, {"nucleus": "⁷³Ge", "count": 2, "place_Å": "-1.98 4.82 -3.64", "from_the_nearest_atom_with_the_most_spin_Å": 4.3, "neighbours": "4 Ge at 2.45 to 2.46 Å", "spin_on_each_atom": {"HSE06": 0.017, "DD-PBE0": 0.016, "r²SCAN": 0.017, "PBEsol": 0.015}, "spin_in_its_sphere_in_HSE06": {"s": 0.001, "p": 0.009}, "isotropic_a_MHz": {"HSE06": -3.96, "DD-PBE0": -3.53, "r²SCAN": -4.2, "PBEsol": -3.47}, "axial_b_MHz": {"HSE06": -1.07, "DD-PBE0": -1.01, "r²SCAN": -1.07, "PBEsol": -0.94}, "principal_values_in_HSE06_MHz": [-6.11, -2.92, -2.86], "axis_of_b_in_HSE06": "0.66 -0.47 0.59"}, {"nucleus": "⁷³Ge", "count": 2, "place_Å": "-4.81 4.82 -0.82", "from_the_nearest_atom_with_the_most_spin_Å": 4.28, "neighbours": "4 Ge at 2.45 to 2.46 Å", "spin_on_each_atom": {"HSE06": 0.018, "DD-PBE0": 0.017, "r²SCAN": 0.018, "PBEsol": 0.017}, "spin_in_its_sphere_in_HSE06": {"s": 0.001, "p": 0.011}, "isotropic_a_MHz": {"HSE06": -3.49, "DD-PBE0": -3.07, "r²SCAN": -3.77, "PBEsol": -3.08}, "axial_b_MHz": {"HSE06": -1.16, "DD-PBE0": -1.11, "r²SCAN": -1.16, "PBEsol": -1.04}, "principal_values_in_HSE06_MHz": [-5.8, -2.38, -2.29], "axis_of_b_in_HSE06": "0.68 -0.49 0.55"}], "agreement_between_methods": {"about": "Each is against HSE06. The overlap is 1 − Σ|s − s′|/Σ(|s| + |s′|) over all atoms, and is 1 where their spins are the same. The counts and the mean are over the shells above that have a principal value of 5 MHz or more in HSE06, and the mean is of the changes' sizes, in the principal value whose axis lies nearest to that of HSE06's largest.", "DD-PBE0": {"overlap_of_the_atoms'_spins": 0.9, "shells_with_the_same_sign_of_a": "7 of 7", "same_strongest_shell": true, "mean_change_in_the_largest_principal_value_percent": 19}, "r²SCAN": {"overlap_of_the_atoms'_spins": 0.94, "shells_with_the_same_sign_of_a": "6 of 7", "same_strongest_shell": true, "mean_change_in_the_largest_principal_value_percent": 24}, "PBEsol": {"overlap_of_the_atoms'_spins": 0.83, "shells_with_the_same_sign_of_a": "7 of 7", "same_strongest_shell": true, "mean_change_in_the_largest_principal_value_percent": 26}}, "host_crystal": {"space_group": "Fd-3m", "primitive_cell_Å": ["0.0000 2.8289 -2.8289", "-2.8285 -2.8288 0.0000", "0.0000 2.8289 2.8289"], "supercell_matrix": [[3, 6, 3], [3, 0, 3], [3, 0, -3]], "nearest_image_Å": 17}, "run_times": ["a rough start in PBEsol or PBEsol+U, an HSE06 relaxation, and the couplings in HSE06 and then in the three other methods, and in PBEsol on a mesh, in VASP (215 atoms): 20,759 s on 32 vCPUs (AMD EPYC)."]}